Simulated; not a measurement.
{"formula": "CsYMgSe3", "space_group": "P2_1/m", "property": "relaxed structure and formation energy", "method": {"name": "r²SCAN+rVV10", "program": "dft"}, "notes": ["A learned potential took the relaxation's first steps, and DFT finished it. No distortion of lower symmetry was looked for, except any that an order of spins or orbitals brings, so the crystal may be unstable against one.", "The hull is built from a list of measured and predicted phases of these elements, in the same method. Most of those were relaxed by a learned potential and then loosely by DFT, which in a few left the potential's cell as it was.", "In our tests the cohesive energies of 22 transition metals missed by 0.4 eV per atom on average, and a compound carries its elements' errors in proportion.", "A label such as Se1 counts that element's sites, in the structure's order.", "The formation energy is relative to bcc Cs, hcp Y (ferromagnetic in r²SCAN+rVV10, unlike the real metal; the moments lower that metal by about 40 meV per Y atom), hcp Mg and trigonal Se.", "The gap in r²SCAN+rVV10 is typically 20 to 30% too narrow, by our tests."], "structure": {"cell": {"a": 9.5, "b": 4.25, "c": 10.248, "beta": 110.24}, "sites": [["Cs", "2e", 0.2201, 0.25, 0.2451], ["Y", "2e", 0.6689, 0.25, 0.1305], ["Mg", "2e", 0.0841, 0.25, 0.6134], ["Se", "2e", 0.1231, 0.25, 0.8679], ["Se", "2e", 0.5214, 0.25, 0.8428], ["Se", "2e", 0.8024, 0.25, 0.4509]], "relaxed_in": "r²SCAN+rVV10", "before_relaxation": {"source": "a calculated one from the Alexandria database", "space_group": "P2_1/m", "cell": {"a": 9.669, "b": 4.302, "c": 10.504, "beta": 111.11}, "sites": [["Cs", "2e", 0.2176, 0.25, 0.2389], ["Y", "2e", 0.6668, 0.25, 0.1318], ["Mg", "2e", 0.0862, 0.25, 0.6116], ["Se", "2e", 0.1269, 0.25, 0.8636], ["Se", "2e", 0.5229, 0.25, 0.8465], ["Se", "2e", 0.8023, 0.25, 0.4511]]}}, "values": {"formation_energy_eV_per_atom": -1.822, "energy_above_hull_meV_per_atom": 32, "cohesive_energy_eV_per_atom": 4.33, "band_gap_eV": 2.7, "gap_is_direct": true, "least_direct_gap_eV": 2.7, "density_g_per_cm3": 4.13, "volume_Å3_per_atom": 32.35, "magnetic_order": "none", "dimensions_of_bonding": 3, "is_polar": false, "nearest_neighbours_Å": {"Mg–Se": 2.5, "Y–Se": 2.79, "Cs–Se": 3.59}, "neighbours": {"Cs": "7 Se at 3.59 to 3.84 Å", "Y": "6 Se at 2.79 to 3.08 Å [YSe₆ octahedron, uneven bonds, angles 85 to 96°]", "Mg": "4 Se (1 at 2.50, 2 at 2.57 and 1 at 2.62 Å) [MgSe₄ tetrahedron, angles 105 to 114°]", "Se1": "1 Mg at 2.50 Å, 2 Y at 2.90 Å and 3 Cs (1 at 3.65 and 2 at 3.72 Å)", "Se2": "3 Y (1 at 2.79 and 2 at 2.86 Å) and 2 Cs at 3.59 Å", "Se3": "3 Mg (2 at 2.57 and 1 at 2.62 Å), 1 Y at 3.08 Å and 2 Cs at 3.84 Å"}, "shortest_distances_of_other_pairs_Å": {"Mg–Mg": 3.15, "Y–Mg": 3.56}, "lowest_mixture_of_other_formulas": [{"formula": "CsYSe2", "space_group": "R-3m", "share_of_atoms": 0.667, "formation_energy_eV_per_atom": -2.045, "structure_is_by_analogy": true}, {"formula": "MgSe", "space_group": "Fm-3m", "share_of_atoms": 0.333, "formation_energy_eV_per_atom": -1.473, "structure_is_from": "the Materials Project"}], "energy_above_that_mixture_meV_per_atom": 32}, "notes_on_the_results": {"notes": ["Through its 6 Se, Y shares edges with 4 Y and 2 Mg, and a corner with 1 Mg. Through its 4 Se, Mg shares edges with 2 Y and 2 Mg, and corners with 1 Y and 2 Mg (Mg–Se–Mg 112°). That count leaves out Cs.", "Another structure of this formula, one from OQMD in space group Cmcm, lies 20 meV per atom below the crystal. That structure has a formation energy of −1.843 eV per atom and 31.0 Å³ per atom, and is listed with 24 atoms in its primitive cell. On its own mesh of k-points, that structure's gap is 2.8 eV in r²SCAN+rVV10.", "No moments survive from a start with parallel spins.", "The band gap is direct, at Γ."], "on_the_method": {"known_error": "On compounds with a large volume per atom in our tests, it missed measured formation enthalpies by 0.06 eV per atom and volumes by 1.7% on average. Its competing phases and elements may have used any of our builds. Put on one zero, their energies agreed within 0.13 meV per atom in nine of ten, but about one magnetic run in fifty ended in another state."}}, "run_times": {"relaxation_and_ground_state": ["The learned potential PET-MAD, first guess at the structure, which DFT may not use (12 atoms): 13 s on 4 vCPUs (AMD EPYC).", "r²SCAN+rVV10 single point (12 atoms, 24 k-points, spin-polarised): 31 s on 4 vCPUs (Intel Xeon).", "r²SCAN+rVV10 single point (12 atoms, 120 k-points): 16 s on 16 vCPUs (Intel Xeon).", "r²SCAN+rVV10 relaxation (12 atoms, 24 k-points, 6 steps): 11 s on 16 vCPUs (Intel Xeon).", "r²SCAN+rVV10 single point with band energies (12 atoms, 24 k-points, bands at 68 k-points): 12 s on 16 vCPUs (Intel Xeon).", "r²SCAN+rVV10 single point with band energies (12 atoms, 24 k-points, bands at 23 k-points): 23 s on 4 vCPUs (Intel Xeon).", "Together these used 15 vCPU-minutes."]}}